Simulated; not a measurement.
{"formula": "CsTl2RhF6", "space_group": "P2_1/c", "property": "electric field gradients and quadrupole couplings", "method": {"name": "r²SCAN", "program": "dft", "known_error": "In our tests on 74 crystals, 83 quadrupole couplings of various elements lay typically 10% from the measured ones, and within 25% four times in five, though small ones can be far off."}, "notes": ["The gradients are for atoms at rest. Vzz is the tensor's principal value of largest size. A coupling is the size of eQVzz/h, for the isotope's tabulated quadrupole moment Q (Stone, IAEA, INDC(NDS)-0833, 2021). A site's number counts its element's sites in the structure's order.", "Spin–orbit coupling is left out, which can move the gradients at and beside Tl. In our tests it moved some heavy elements' by next to nothing, and Bi's in Bi₂Se₃ by over half.", "We haven't compared a gradient at Tl with measurement, so the known error doesn't cover it.", "The remaining notes are on the crystal's structure and ground state.", "In our tests on compounds of Rh, Ir, Pd, Pt or Au with oxygen or a halogen, the gap in r²SCAN was typically 30 to 50% narrower than HSE06's, which may itself be too wide.", "With spin–orbit coupling a gap in r²SCAN is usually too narrow, so it needn't be nearer the real one than the gap without."], "values": {"sites": {"Cs": {"Vzz_1e21_V_per_m2": -11.1, "asymmetry": 0.27, "Vzz_axis": "at 39° to its shortest bond (to F)", "isotope": "133Cs", "quadrupole_coupling_size_MHz": 0.92, "highest_NQR_line_MHz": 0.196}, "Tl": {"Vzz_1e21_V_per_m2": -4.96, "asymmetry": 0.31}, "Rh": {"Vzz_1e21_V_per_m2": 1.89, "asymmetry": 0.47}, "F1": {"Vzz_1e21_V_per_m2": 13.5, "asymmetry": 0.12}, "F2": {"Vzz_1e21_V_per_m2": 12.4, "asymmetry": 0.17}, "F3": {"Vzz_1e21_V_per_m2": 13.5, "asymmetry": 0.17}}}, "structure": {"cell": {"a": 5.97, "b": 7.173, "c": 10.981, "beta": 121.93}, "sites": [["Cs", "2a", 0, 0, 0], ["Tl", "4e", 0.2428, 0.0319, 0.7298], ["Rh", "2d", 0.5, 0, 0.5], ["F", "4e", 0.2361, 0.0984, 0.3061], ["F", "4e", 0.2099, 0.6359, 0.0009], ["F", "4e", 0.4282, 0.2142, 0.5899]], "relaxed_in": "r²SCAN", "starting_structure": "a calculated one from the Alexandria database"}, "ground_state": {"method": "r²SCAN", "program": "dft", "energy_above_hull_meV_per_atom": 29, "magnetic_order": "none"}, "run_times": {"this_property": ["r²SCAN single point with electric field gradients (20 atoms, 96 k-points): 10 s on 16 vCPUs (Intel Xeon)."]}}